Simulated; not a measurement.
{"formula": "KCaUCl6", "space_group": "P-31c", "property": "lattice thermal conductivity", "of": {"temperature_K": 300}, "method": {"name": "the phonons' Boltzmann equation with three-phonon, four-phonon and isotope scattering but none by spins, and wave-like tunnelling between branches, on forces from r²SCAN+U", "program": "The DFT code, phono3py 4.13 and FourPhonon 1.3, with our own scripts for the force constants", "known_error": "In our tests near 300 K, some in PBEsol, crystals that were too anharmonic for this method or had imaginary modes came out at 0.3 to 4 times the measured value."}, "notes": ["The crystal is taken as perfectly ordered, and any mixing of its elements on one kind of site, as in a solid solution, would usually lower the conductivity, and greatly if their masses differ widely.", "The forces are those of the ferromagnetic state that was calculated, at 0 K. Heat that the spins carry is left out, and so is their scattering of phonons. That scattering would lower the lattice's part, above all where the spins are disordered. In our test at 300 K, MnF₂, MnO and MnTe, and NiO and Fe₂O₃ with a U, came out at 0.7 to 1.4 times their measured conductivities, but Cr₂O₃ at 3.4 times.", "Wavevectors q are in the reciprocal axes of the conventional cell.", "The vibrations are calculated without spin–orbit coupling, which can shift them with such heavy atoms.", "The remaining notes are on the crystal's structure and ground state.", "The ground state's moments on uranium are the spins alone, without the orbital moments that spin–orbit coupling brings. The real moments on uranium, and their order, may be quite different, or they may vanish.", "In our tests on UO₂, CeO₂ and CeF₃, the gap in r²SCAN+U was about 1 to 3 eV too narrow (against the measured gaps in Chen and Kaltsoyannis, J. Phys. Chem. C 126, 11426, 2022; Lukens et al., Chemical Science, 2023; and Itoh et al., Journal of Luminescence, 2009).", "With spin–orbit coupling a gap in r²SCAN+U is usually too narrow, so it needn't be nearer the real one than the gap without.", "r²SCAN+U can choose the wrong magnetic order, or give one to a crystal that really has none."], "caution": "Some of these results are doubtful; see the notes after them.", "values": {"conductivity_W_per_m_K": null}, "structure": {"cell": {"a": 7.222, "c": 13.157}, "sites": [["K", "2b", 0, 0, 0], ["Ca", "2c", "1/3", "2/3", 0.25], ["U", "2d", "2/3", "1/3", 0.25], ["Cl", "12i", 0.0039, 0.3667, 0.1343]], "relaxed_in": "r²SCAN+U (U = 1 eV on uranium)", "starting_structure": "a calculated one from the Alexandria database"}, "ground_state": {"method": "r²SCAN+U", "program": "dft", "energy_above_hull_meV_per_atom": 33, "magnetic_order": "ferromagnetic", "kind_of_order_is_decided_in_this_method": false}, "notes_on_the_results": {"notes": ["The conductivity isn't settled, since at 300 K the calculated widths of its phonons are on average 8.7% of their frequencies, and we trust this perturbation theory only up to 8%. Without four-phonon scattering, whose calculated rates are unsure once they are so high, the mean width would be 5.7%. The fitted force constants give no imaginary phonon.", "The solution itself came to 0.48 W/(m K), as a mean over directions. That and the figures below may be far off, and count as no values. In our tests, crystals that were too anharmonic mostly came out at 0.4 to 0.9 times their measured conductivities, but CuI at 4 times. The force constants were fitted to the forces in 78 randomly displaced supercells, with Born charges found by perturbation theory with PBEsol+U, on the crystal as relaxed in that, with a U of 4 eV on uranium.", "By direction, the solution came to 0.55 W/(m K) in the plane of a and b, and 0.33 along c.", "The heat capacity is 1.20 MJ/(m³ K). In displacements as large as classical thermal motion's, the cubic forces are 27% of the harmonic ones. The strongest bonds set that figure, which says little of a loosely held atom. Over all the modes, most of which carry little heat, the phonons' widths are on average 8.7% of their frequencies, and would be 5.7% without four-phonon scattering. Four-phonon collisions make 25% of the scattering of those that carry the heat.", "Half of the heat is carried by phonons below 20 cm⁻¹, and nine tenths below 95, in a spectrum that reaches 275 and whose widest gap runs from 162 to 196. Half is carried by free paths of over 9.4 nm, in modes that hold 0.60% of the heat capacity. Half is carried by phonons that are faster than 1.3 km/s, and half by those that live longer than 6.6 ps. These medians follow whichever modes still carry the heat, so more scattering can raise them.", "By frequency, in steps of 25 cm⁻¹ from zero, the shares of the heat are 62, 20, 5, 4, 3, 1, 0, 0 and 2%, with 4% above 225. By branch, counted from the lowest at each wavevector, the first 6 carry 15, 22, 26, 4, 4 and 7%, and the other 48 together 21%.", "These are the 8 modes with the largest shares of the heat on this mesh of 405 wavevectors, each with its number of equivalent wavevectors, its frequency, speed and lifetime, and their joint share: branch 3 at q = (1/9, 0, 0), ×6, 19 cm⁻¹, 3.1 km/s, 21 ps, 12.9%; branch 2 at q = (1/9, 0, 1/5), ×12, 11 cm⁻¹, 1.7 km/s, 22 ps, 6.8%; branch 3 at q = (1/9, 0, 1/5), ×12, 22 cm⁻¹, 2.7 km/s, 8.2 ps, 6.3%; branch 2 at q = (1/9, 0, 0), ×6, 10 cm⁻¹, 1.7 km/s, 20 ps, 3.6%; branch 1 at q = (1/9, 0, 0), ×6, 7 cm⁻¹, 1.0 km/s, 52 ps, 3.5%; branch 1 at q = (1/9, 0, 1/5), ×12, 10 cm⁻¹, 1.2 km/s, 21 ps, 3.4%; branch 2 at q = (1/9, 1/9, 0), ×6, 15 cm⁻¹, 1.5 km/s, 18 ps, 1.9%; branch 2 at q = (2/9, −1/9, 1/5), ×6, 14 cm⁻¹, 1.3 km/s, 25 ps, 1.8%. The modes nearest Γ also stand for the longer waves that the mesh misses, so their shares, and those of the lowest frequencies, depend on the mesh. The four-phonon rates are sampled at random, so the lifetime and share of a mode that is scattered mostly that way can be far off.", "It would be 25% higher without four-phonon scattering, the same with one isotope of each element, and the same by relaxation times, which treat every collision as resisting the flow. Tunnelling between modes gives 36% of it, or 0.17 W/(m K), which is left out of the shares of the heat above. Our own correction for the longest sound waves, which phono3py's mesh samples poorly, gives 10% of the conductivity. In grains of 100 nm, whose walls scatter every phonon, it is 0.42 W/(m K), or 88% as much. That includes 0.17 W/(m K) of tunnelling, which was calculated again with the walls' scattering added to the modes' widths. Of the heat in those grains, tunnelling aside, half is carried below 22 cm⁻¹ and nine tenths below 107, and the lowest three branches carry 57%. With tunnelling, the conductivity within such a grain is 0.48 W/(m K) along a, 0.48 along b and 0.31 along c. Tunnelling isn't calculated again for the mean values without four-phonon scattering and with one isotope of each element, but is held at 0.17 W/(m K).", "By the fitted force constants, the lowest optical mode at Γ is 29 cm⁻¹, moving the atoms mostly perpendicular to c, with 54% of its kinetic energy on U and 38% on Cl; and the lowest mode of the waves that double the cell, at M, is 17 cm⁻¹, with 53% of its kinetic energy on U, 32% on Cl and 11% on K. Under 40 cm⁻¹ the fit can be off by tens of cm⁻¹, and can hide a weak instability. A mode can be low because its atoms are heavy, so these shares needn't show which atom is held most loosely.", "At 300 K its phonons are strongly damped. Heat then also shifts their frequencies, which is left out, and can change the value by a third or more.", "A separate calculation of its harmonic spectrum, by frozen waves, found no imaginary mode at its own wavevectors.", "The remaining notes are on the crystal's structure and ground state.", "The magnetic order is undecided, since the lowest states are too close to rank with confidence. The spins lie 7.2 Å or more apart and hardly couple, so they would be paramagnetic at all but the lowest temperatures."]}, "run_times": {"this_property": ["Drawing of randomly displaced supercells: 2 s on 4 vCPUs (AMD EPYC).", "r²SCAN+U single point, 80 runs (spin-polarised): from 82 s (54 atoms, 2 k-points) to 13 min (90 atoms, 4 k-points) on 16 vCPUs, summing to 5.9 h.", "r²SCAN+U single point, 2 runs (54 atoms, 1 k-point, spin-polarised): 6.4 to 6.8 min each on 4 vCPUs (Intel Xeon).", "PBEsol+U single point, 9 runs (18 atoms, spin-polarised): from 10 s (12 k-points, light settings) to 13 min (32 k-points) on 4 vCPUs, summing to 52 min.", "PBEsol+U single point (18 atoms, 32 k-points, spin-polarised): 43 s on 16 vCPUs (Intel Xeon).", "PBEsol+U search for the lowest filling of the orbitals, 2 runs (18 atoms, 2×2×2 k-mesh, spin-polarised, light settings): 16 s to 7.4 min each on 4 vCPUs (Intel Xeon).", "PBEsol+U relaxation (18 atoms, 32 k-points, spin-polarised, 5 steps): 56 s on 16 vCPUs (Intel Xeon).", "PBEsol+U single point with band energies, 2 runs (18 atoms, 75 k-points, spin-polarised): 26 s (bands at 12 k-points) and 77 s (bands at 26 k-points) on 16 vCPUs (Intel Xeon).", "PBEsol+U DFPT permittivity and Born charges with their ground state (18 atoms, 32 k-points, spin-polarised): 98 s on 16 vCPUs (AMD EPYC).", "phono3py and FourPhonon, phonon Boltzmann transport with three-phonon scattering and randomly sampled four-phonon processes, after a fit of force constants to given forces (18 atoms, 405 three-phonon q-points): 3.4 min on 16 vCPUs (AMD EPYC).", "Together these used 101 vCPU-hours."]}}